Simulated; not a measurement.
{"formula": "NaCdSb", "space_group": "Pnma", "property": "relaxed structure and formation energy", "method": {"name": "r²SCAN+rVV10", "program": "dft", "known_error": "On compounds with a large volume per atom in our tests, it missed measured formation enthalpies by 0.06 eV per atom and volumes by 1.7% on average. Its competing phases and elements may have used one too. Put on one zero, their energies agreed within 0.13 meV per atom in nine of ten, but about one magnetic run in fifty ended in another state."}, "notes": ["A learned potential took the relaxation's first steps, and DFT finished it. No distortion of lower symmetry was looked for, except any that an order of spins or orbitals brings, so the crystal may be unstable against one.", "The values with spin–orbit coupling rest on a further run, with no atom moved. All the others leave it out.", "The hull is built from a list of measured and predicted phases of these elements, in the same method. Most of those were relaxed by a learned potential and then loosely by DFT, which in a few left the potential's cell as it was.", "The formation energy is relative to bcc Na, hcp Cd and rhombohedral Sb.", "A real form can lie above another if it is made at high pressure or temperature. DFT can also misrank two forms, as r²SCAN puts rutile above anatase, and hcp Co above bcc.", "Its two gaps alone don't show whether spin–orbit coupling has inverted the bands.", "With spin–orbit coupling a gap in r²SCAN+rVV10 is usually too narrow, unless the bands are inverted, so it needn't be nearer the real one than the gap without."], "caution": "Some of these results are doubtful; see the notes after them.", "structure": {"cell": {"a": 7.922, "b": 4.71, "c": 8.49}, "sites": [["Na", "4c", 0.0148, 0.25, 0.1806], ["Cd", "4c", 0.1495, 0.25, 0.5761], ["Sb", "4c", 0.2747, 0.25, 0.8943]], "relaxed_in": "r²SCAN+rVV10", "before_relaxation": {"source": "a calculated one from the Materials Project", "space_group": "Pnma", "cell": {"a": 8.008, "b": 4.739, "c": 8.535}, "sites": [["Na", "4c", 0.0142, 0.25, 0.1788], ["Cd", "4c", 0.15, 0.25, 0.5767], ["Sb", "4c", 0.277, 0.25, 0.8944]]}}, "values": {"formation_energy_eV_per_atom": -0.424, "energy_above_hull_meV_per_atom": 10, "cohesive_energy_eV_per_atom": 2.18, "band_gap_eV": 0.4, "gap_is_direct": true, "least_direct_gap_eV": 0.4, "density_g_per_cm3": 5.39, "volume_Å3_per_atom": 26.4, "magnetic_order": "none", "formation_energy_with_spin_orbit_eV_per_atom": -0.424, "band_gap_with_spin_orbit_eV": 0.22, "least_direct_gap_with_spin_orbit_eV": 0.22, "dimensions_of_bonding": 3, "is_polar": false, "nearest_neighbours_Å": {"Cd–Sb": 2.88, "Na–Sb": 3.19}, "neighbours": {"Na": "5 Sb (1 at 3.19, 2 at 3.35 and 2 at 3.41 Å), 6 Cd at 3.39 to 3.66 Å and 2 Na at 3.87 Å [1 more Sb at 4.08 Å]", "Cd": "4 Sb (3 at 2.88 and 1 at 2.98 Å), 6 Na at 3.39 to 3.66 Å and 2 Cd at 3.58 Å", "Sb": "4 Cd (3 at 2.88 and 1 at 2.98 Å) and 5 Na (1 at 3.19, 2 at 3.35 and 2 at 3.41 Å) [1 more Na at 4.08 Å]"}, "lowest_mixture_of_other_formulas": [{"formula": "Na4Cd5Sb5", "space_group": "R3m", "share_of_atoms": 0.849, "formation_energy_eV_per_atom": -0.296, "structure_is_by_analogy": true}, {"formula": "Na3Sb", "space_group": "P6_3/mmc", "share_of_atoms": 0.121, "formation_energy_eV_per_atom": -0.56, "structure_is_from": "the Materials Project"}, {"formula": "Cd", "share_of_atoms": 0.03}], "energy_above_that_mixture_meV_per_atom": -105}, "measured": ["The measured longitudinal speed of sound is 2.84 km/s, at room temperature, by ultrasonic echoes (Guo et al., Advanced Science, 2024).", "The measured transverse speed of sound is 1.56 km/s, at room temperature, by ultrasonic echoes (Guo et al., Advanced Science, 2024)."], "notes_on_the_results": {"notes": ["With a gap as narrow as this crystal's, r²SCAN+rVV10 can put the wrong valley lowest, as it does in Ge.", "The crystal lies 10 meV per atom above another structure of this formula, one from our own calculations in space group P6_3mc. That structure has a formation energy of −0.434 eV per atom and 25.6 Å³ per atom, and is listed with 6 atoms in its primitive cell. On its own mesh of k-points, that structure's gap is 0.3 eV in r²SCAN+rVV10 (a full calculation, which looks between those k-points, may find it up to 1 eV narrower, or closed).", "The relaxed crystal is itself among the listed phases, one from the Materials Project, and the Materials Project or the COD lists a sample in its space group.", "No moments survive from a start with parallel spins.", "The band gap is direct, at Γ.", "In r²SCAN+rVV10, a gap as narrow as this crystal's is often half the real one, or less."]}, "run_times": {"relaxation_and_ground_state": ["r²SCAN+rVV10 single point, 5 runs (12 atoms): from 11 s (54 k-points, light settings) to 20 s (128 k-points) on 4 vCPUs (AMD EPYC), summing to 74 s.", "r²SCAN+rVV10 relaxation (12 atoms, 60 k-points, 5 steps): 9 s on 16 vCPUs (AMD EPYC).", "r²SCAN+rVV10 single point with band energies (12 atoms, 72 k-points, bands at 102 k-points): 13 s on 16 vCPUs (AMD EPYC).", "r²SCAN+rVV10 single point with band energies, 2 runs (12 atoms, 72 k-points, bands at 4 k-points): 14 to 16 s each on 4 vCPUs (AMD EPYC).", "r²SCAN+rVV10+SOC single point with band energies, 2 runs (12 atoms, 54 k-points): 15 s (bands at 12 k-points) and 18 s (with a search for the band edges over many further k-points) on 16 vCPUs (AMD EPYC).", "Together these used 22 vCPU-minutes."]}}